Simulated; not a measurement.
{"formula": "C6H5NS4", "space_group": "P2_1/c", "property": "relaxed structure and formation energy", "method": {"name": "r²SCAN+rVV10", "program": "dft", "known_error": "On molecular and organic crystals with hydrogen in our tests, none with a Hubbard U, it put 14 formation energies 0.1 eV per atom below their measured enthalpies, and made volumes 5% too small, on average. Its competing phases and elements may have used any of our builds. Put on one zero, their energies agreed within 0.13 meV per atom in nine of ten, but about one magnetic run in fifty ended in another state."}, "notes": ["The hull is built from a list of measured and predicted phases of these elements, in the same method. Most of those were relaxed by a learned potential and then loosely by DFT, which in a few left the potential's cell as it was.", "The formation energy leaves out zero-point energy, which matters with so much hydrogen.", "The cohesive energy is relative to free atoms, and not to free molecules.", "An organic compound can lie far above the hull and still keep, since its bonds change only over high barriers.", "The groups are judged by their atoms' distances, and leave out bonds to metals.", "A label such as C1 counts that element's sites, in the structure's order.", "The formation energy is relative to graphite, H₂ molecules, N₂ molecules and orthorhombic S₈.", "Our list of phases has no other structure of this formula, so none was compared.", "In a crystal of molecules, the gap in r²SCAN+rVV10 was typically 35 to 45% narrower than by G₀W₀ in our tests."], "structure": {"cell": {"a": 5.269, "b": 10.381, "c": 15.547, "beta": 94.53}, "sites": [["C", "4e", 0.0194, 0.0901, 0.2371], ["C", "4e", 0.054, 0.5804, 0.3481], ["C", "4e", 0.158, 0.6989, 0.5062], ["C", "4e", 0.2825, 0.6758, 0.9795], ["C", "4e", 0.3517, 0.0758, 0.7694], ["C", "4e", 0.4866, 0.1472, 0.4671], ["H", "4e", 0.0748, 0.7104, 0.5678], ["H", "4e", 0.1735, 0.1502, 0.2643], ["H", "4e", 0.1502, 0.5954, 0.9835], ["H", "4e", 0.2936, 0.6196, 0.513], ["H", "4e", 0.3339, 0.6806, 0.9125], ["N", "4e", 0.2983, 0.1266, 0.4261], ["S", "4e", 0.1048, 0.1526, 0.07], ["S", "4e", 0.1395, 0.4958, 0.1935], ["S", "4e", 0.3034, 0.027, 0.8732], ["S", "4e", 0.4253, 0.6813, 0.7509]], "relaxed_in": "r²SCAN+rVV10", "before_relaxation": {"source": "a measured one from the Crystallography Open Database", "space_group": "P2_1/c", "cell": {"a": 5.296, "b": 10.892, "c": 16.031, "beta": 97.3}, "sites": [["C", "4e", 0.0061, 0.0956, 0.237], ["C", "4e", 0.053, 0.579, 0.3457], ["C", "4e", 0.1653, 0.7001, 0.498], ["C", "4e", 0.2841, 0.6842, 0.9691], ["C", "4e", 0.3481, 0.0705, 0.7746], ["C", "4e", 0.4835, 0.151, 0.4754], ["H", "4e", 0.1079, 0.7148, 0.5522], ["H", "4e", 0.1287, 0.1524, 0.2583], ["H", "4e", 0.1625, 0.6174, 0.9679], ["H", "4e", 0.2929, 0.6358, 0.5051], ["H", "4e", 0.3252, 0.6959, 0.9124], ["N", "4e", 0.3012, 0.127, 0.4337], ["S", "4e", 0.1027, 0.1485, 0.076], ["S", "4e", 0.1539, 0.5073, 0.1972], ["S", "4e", 0.284, 0.0325, 0.8743], ["S", "4e", 0.4328, 0.6719, 0.7427]]}}, "values": {"formation_energy_eV_per_atom": 0.115, "energy_above_hull_meV_per_atom": 276, "cohesive_energy_eV_per_atom": 4.57, "band_gap_eV": 2.33, "gap_is_direct": false, "least_direct_gap_eV": 2.36, "density_g_per_cm3": 1.72, "volume_Å3_per_atom": 13.25, "magnetic_order": "none", "covalent_groups_of_non_metals_per_formula_unit": {"C6H5NS4": 1}, "dimensions_of_bonding": 0, "is_polar": false, "nearest_neighbours_Å": {"C–H": 1.08, "C–N": 1.16, "C–C": 1.35, "C–S": 1.66}, "neighbours": {"C1": "1 H at 1.08 Å, 1 C at 1.35 Å and 1 S at 1.72 Å (C–C–S 117°)", "C2": "1 C at 1.35 Å and 2 S at 1.74 and 1.75 Å", "C3": "2 H at 1.09 Å (108° apart), 1 C at 1.53 Å and 1 S at 1.82 Å (C–C–S 112°)", "C4": "2 H at 1.09 and 1.10 Å (107° apart) and 2 C at 1.45 and 1.53 Å (C–C–C 112°)", "C5": "3 S (1 at 1.66 and 2 at 1.73 Å)", "C6": "1 N at 1.16 Å and 1 C at 1.45 Å (N–C–C 178°)", "H1, H2, H3, H4 and H5": "1 C at 1.08 to 1.10 Å", "N": "1 C at 1.16 Å", "S1, S2 and S3": "2 C at 1.72 to 1.82 Å (98 to 102° apart)", "S4": "1 C at 1.66 Å"}, "lowest_mixture_of_other_formulas": [{"formula": "(NH4)2S5", "space_group": "P2_1/c", "share_of_atoms": 0.469, "formation_energy_eV_per_atom": -0.3, "structure_is_from": "the Materials Project"}, {"formula": "C", "share_of_atoms": 0.359}, {"formula": "S", "share_of_atoms": 0.094}, {"formula": "CH4", "space_group": "I-43m", "share_of_atoms": 0.078, "formation_energy_eV_per_atom": -0.258, "structure_is_from": "the Materials Project"}], "energy_above_that_mixture_meV_per_atom": 276}, "measured": ["Measured at 295 K: a = 5.296 Å, b = 10.892 Å, c = 16.031 Å and β = 97.30° (Zhao et al., Acta Crystallographica E, 2008; COD 2219997). The relaxed volume is 7.6% smaller. In the measured cell, the relaxed fractional coordinates put every atom but H within 0.20 Å of its measured place, and every H within 0.36 Å. A measured place of H is often rough, above all where it was found with X-rays, which hardly see H and put it too near the atom that it is bonded to. One C atom's nearest N in the measured crystal lies at 1.13 Å, and in the relaxed one those two lie 1.16 Å apart. Either the calculation or the measurement may be at fault, since published coordinates are often much less sure than the cell.", "Measured: volume 14.33 Å³/atom (295 K, diffraction)."], "notes_on_the_results": {"notes": ["DFT reaches this structure both by itself and after a learned potential has taken the relaxation's first steps. No distortion of lower symmetry was looked for, except any that an order of spins or orbitals brings, so the crystal may be unstable against one.", "Its volume ends 8% smaller than in the measured structure from which it began. The calculation leaves out thermal and zero-point expansion.", "The strongest bonds, judged by their lengths, form separate C₆H₅NS₄ groups, and the shortest contact between those is H–N at 2.56 Å. Between atoms other than H it is N–S at 3.15 Å.", "The relaxed crystal is itself among the listed phases, and the Materials Project or the COD lists a sample in its space group.", "No moments survive from a start with parallel spins.", "The band gap is indirect, from Γ to the zone-boundary point k = (0.5, 0.5, −0.5). The least direct gap lies at a point near k = (0.45, 0, −0.43). Here k is in the reciprocal axes of the conventional cell."]}, "run_times": {"relaxation_and_ground_state": ["The learned potential PET-MAD, first guess at the structure, which DFT may not use (64 atoms): 39 s on 4 vCPUs (AMD EPYC).", "r²SCAN+rVV10 single point, 2 runs (64 atoms, spin-polarised): 20 s (16 k-points) and 23 s (12 k-points) on 16 vCPUs.", "r²SCAN+rVV10 relaxation, 4 runs (64 atoms): from 20 s (8 k-points, 6 steps) to 1.9 min (12 k-points, 16 steps) on 16 vCPUs (Intel Xeon), summing to 3.3 min.", "r²SCAN+rVV10 single point with band energies, 3 runs (64 atoms, 16 k-points): from 17 s (bands at 25 k-points) to 43 s (bands at 49 k-points) on 16 vCPUs (AMD EPYC), summing to 98 s.", "Together these used 93 vCPU-minutes."]}}